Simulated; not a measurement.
{"formula": "SrCaY4S8", "space_group": "R3m", "property": "band gap under pressure", "method": {"name": "r²SCAN+rVV10, from cells of slightly less and more volume with the shape and atoms relaxed, at 0 K", "program": "dft", "known_error": "In our tests of r²SCAN on nine mostly stiff crystals without moments, the gap's dE/d ln V was on average 1.0 eV from the measured one and its dE/dP 7 meV per GPa, though a soft crystal's error per GPa can be many times that."}, "notes": ["The remaining notes are on the crystal's structure and ground state.", "The gap in r²SCAN+rVV10 is typically 20 to 30% too narrow, by our tests."], "values": {"gap_slope_with_pressure_meV_per_GPa": -22.9, "gap_slope_with_log_volume_eV": 1.41, "least_direct_gap_slope_with_log_volume_eV": 1.41, "hydrostatic_bulk_modulus_GPa": 61.6}, "structure": {"cell": {"a": 8.092, "c": 20.25}, "sites": [["Sr", "3a", 0, 0, 0], ["Ca", "3a", 0, 0, 0.3748], ["Y", "3a", 0, 0, 0.6222], ["Y", "9b", 0.1698, 0.8302, 0.8313], ["S", "3a", 0, 0, 0.239], ["S", "3a", 0, 0, 0.7558], ["S", "9b", 0.1575, 0.8425, 0.0923], ["S", "9b", 0.1725, 0.8275, 0.5742]], "relaxed_in": "r²SCAN+rVV10", "starting_structure": "a calculated one from the Alexandria database"}, "ground_state": {"method": "r²SCAN+rVV10", "program": "dft", "energy_above_hull_meV_per_atom": 136, "band_gap_eV": 2.81, "magnetic_order": "none"}, "notes_on_the_results": {"notes": ["With 2% less and more volume (steps of 0.02 in ln V), and the shape and atoms relaxed, the pressure changes by +1.28 and −1.18 GPa, which is a bulk modulus of 61.6 GPa. Each 1% of volume changes a by 0.35% and c by 0.31%.", "The r²SCAN+rVV10 gap changes by −29 meV when squeezed and by +27 meV when stretched, so dE/d ln V is 1.41 eV and dE/dP is −22.9 meV per GPa.", "The least direct gap changes by −29 meV when squeezed and by +27 meV when stretched, so its dE/d ln V is 1.41 eV and its dE/dP is −22.8 meV per GPa."]}, "run_times": {"this_property": ["r²SCAN+rVV10 relaxation in a fixed cell, 5 runs (14 atoms, 5×5×5 k-mesh): from 9 s (1 step) to 34 s (4 steps) on 16 vCPUs (Intel Xeon), summing to 1.8 min.", "r²SCAN+rVV10 single point with band energies, 3 runs (14 atoms, 3×3×3 k-mesh, bands at 14 k-points): 19 s each on 4 vCPUs (Intel Xeon), summing to 57 s.", "Together these used 32 vCPU-minutes."]}}